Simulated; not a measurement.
{"series": "Crystals in P6_3/mmc with 2+6 Na and 4 X in the primitive cell: Hall coefficients", "what_changes": "the element X, and at times its site or the structure's type", "about": "These values are gathered from the members' own records, and the series may have further members that aren't given here. A pair of members is compared in the methods that have both. The methods disagree on it if two put it in opposite orders, each by more than any stated margin, and it's otherwise too close to tell if one is within that margin. Signs are counted likewise. A percentage is null where the mean size is within the margin. Agreement between methods doesn't show that they're right.", "quantities": [{"quantity": "the mean weak-field Hall coefficient at 295 K, for equal mean free paths, in 1e-10 m³/C", "methods_and_checks": ["Plane-wave PAW DFT, on perfect crystals at zero pressure, some of which may really be disordered, or stable only at another pressure or temperature. The main method is r²SCAN. Every method takes the main one's 0 K lattice. The transport is semiclassical, and the scattering isn't calculated: all states are assumed to have equal paths. The mean is a third of the Hall tensor's trace, and is negative for electrons. Our Hall coefficients missed their lab check, which was fixed beforehand for equal paths. In 15 nonmagnetic compounds at room temperature, two of them silicides and none an aluminide, the main method's differed from the measured ones by a median 59%, with one sign wrong, and 5 of 14 elements' signs were wrong too. For equal times the compounds' differed by 57%, with no sign wrong. With the phonons' own scattering they differed by 39%, with no sign wrong, in the 14 that gave a value. Most of the measurements are of films or were read off figures, and three doubtful ones were left out. Other studies of three of our worst misses, which we looked for only afterwards, differ from those used by up to tenfold and lie nearer to ours, so these figures may overstate our errors up to twofold."], "members": [{"member": "KNa2 (P6_3/mmc)", "note": "In r²SCAN the search couldn't confirm that it has no lower, magnetic state. In HSE06 the program warned of a possible lower state, with a gap or unpaired spins, though true metals can get that warning too. None was searched for. In r²SCAN its bands' parts of the mean Hall coefficient for equal paths nearly cancel, so unequal scattering could change even its sign.", "r²SCAN": -3.12, "PBEsol": -3.52, "LAK": -3.23, "HSE06": -3.43}, {"member": "CsNa2 (P6_3/mmc)", "note": "In r²SCAN the search found a spin-polarised state 1 meV an atom lower, with next to no net moment on any atom. It wasn't taken, so the values are those of the state without spin. r²SCAN tends to overstate metals' magnetism, so the real crystal may have no such state. In HSE06 the program warned of a possible lower state, with a gap or unpaired spins, though true metals can get that warning too. None was searched for.", "r²SCAN": -6.4, "PBEsol": -7.8, "LAK": -6.01, "HSE06": -7.28, "r²SCAN with spin–orbit coupling": -5.47}, {"member": "Na2Ba (P6_3/mmc)", "note": "In r²SCAN the search couldn't confirm that it has no lower, magnetic state. In HSE06 the program warned of a possible lower state, with a gap or unpaired spins, though true metals can get that warning too. None was searched for. In r²SCAN its bands' parts of the mean Hall coefficient for equal paths nearly cancel, so unequal scattering could change even its sign.", "r²SCAN": -11.7, "PBEsol": -13.3, "LAK": -8.92, "HSE06": -7.3, "r²SCAN with spin–orbit coupling": -11.5}], "agreement": {"margin": 0.05, "all methods": {"on_each_member's_sign": {"agree": 3, "disagree": 0}, "on_each_pair's_order": {"agree": 2, "disagree": 0, "too_close_to_tell": 1}}, "PBEsol against r²SCAN": {"on_each_member's_sign": {"agree": 3, "disagree": 0}, "on_each_pair's_order": {"agree": 3, "disagree": 0}, "mean_difference": -1.13, "mean_absolute_difference_as_percent_of_the_mean_size": 16.0, "mean_absolute_difference_in_changes_between_members_as_percent_of_their_mean_size": 14.0}, "LAK against r²SCAN": {"on_each_member's_sign": {"agree": 3, "disagree": 0}, "on_each_pair's_order": {"agree": 3, "disagree": 0}, "mean_difference": 1.02, "mean_absolute_difference_as_percent_of_the_mean_size": 15.5, "mean_absolute_difference_in_changes_between_members_as_percent_of_their_mean_size": 33.7}, "HSE06 against r²SCAN": {"on_each_member's_sign": {"agree": 3, "disagree": 0}, "on_each_pair's_order": {"agree": 2, "disagree": 0, "too_close_to_tell": 1}, "mean_difference": 1.07, "mean_absolute_difference_as_percent_of_the_mean_size": 26.3, "mean_absolute_difference_in_changes_between_members_as_percent_of_their_mean_size": 61.5}, "r²SCAN with spin–orbit coupling against r²SCAN": {"on_each_member's_sign": {"agree": 2, "disagree": 0}, "on_each_pair's_order": {"agree": 1, "disagree": 0}, "mean_difference": 0.565, "mean_absolute_difference_as_percent_of_the_mean_size": 6.2, "mean_absolute_difference_in_changes_between_members_as_percent_of_their_mean_size": 13.8}}}, {"quantity": "the mean weak-field Hall coefficient at 295 K, for equal relaxation times, in 1e-10 m³/C", "methods_and_checks": ["Plane-wave PAW DFT, on perfect crystals at zero pressure, some of which may really be disordered, or stable only at another pressure or temperature. The main method is r²SCAN. Every method takes the main one's 0 K lattice. The transport is semiclassical, and the scattering isn't calculated: all states are assumed to have equal times. The mean is a third of the Hall tensor's trace, and is negative for electrons. Our Hall coefficients missed their lab check, which was fixed beforehand for equal paths. In 15 nonmagnetic compounds at room temperature, two of them silicides and none an aluminide, the main method's differed from the measured ones by a median 59%, with one sign wrong, and 5 of 14 elements' signs were wrong too. For equal times the compounds' differed by 57%, with no sign wrong. With the phonons' own scattering they differed by 39%, with no sign wrong, in the 14 that gave a value. Most of the measurements are of films or were read off figures, and three doubtful ones were left out. Other studies of three of our worst misses, which we looked for only afterwards, differ from those used by up to tenfold and lie nearer to ours, so these figures may overstate our errors up to twofold."], "members": [{"member": "KNa2 (P6_3/mmc)", "note": "In r²SCAN the search couldn't confirm that it has no lower, magnetic state. In HSE06 the program warned of a possible lower state, with a gap or unpaired spins, though true metals can get that warning too. None was searched for. In r²SCAN its bands' parts of the mean Hall coefficient for equal paths nearly cancel, so unequal scattering could change even its sign.", "r²SCAN": -2.77, "PBEsol": -3.61, "LAK": -2.95, "HSE06": -3.29}, {"member": "CsNa2 (P6_3/mmc)", "note": "In r²SCAN the search found a spin-polarised state 1 meV an atom lower, with next to no net moment on any atom. It wasn't taken, so the values are those of the state without spin. r²SCAN tends to overstate metals' magnetism, so the real crystal may have no such state. In HSE06 the program warned of a possible lower state, with a gap or unpaired spins, though true metals can get that warning too. None was searched for.", "r²SCAN": -4.74, "PBEsol": -6.1, "LAK": -4.52, "HSE06": -5.75, "r²SCAN with spin–orbit coupling": -3.91}, {"member": "Na2Ba (P6_3/mmc)", "note": "In r²SCAN the search couldn't confirm that it has no lower, magnetic state. In HSE06 the program warned of a possible lower state, with a gap or unpaired spins, though true metals can get that warning too. None was searched for. In r²SCAN its bands' parts of the mean Hall coefficient for equal paths nearly cancel, so unequal scattering could change even its sign.", "r²SCAN": -6.7, "PBEsol": -7.31, "LAK": -4.53, "HSE06": -4.55, "r²SCAN with spin–orbit coupling": -6.54}], "agreement": {"margin": 0.05, "all methods": {"on_each_member's_sign": {"agree": 3, "disagree": 0}, "on_each_pair's_order": {"agree": 2, "disagree": 1}}, "PBEsol against r²SCAN": {"on_each_member's_sign": {"agree": 3, "disagree": 0}, "on_each_pair's_order": {"agree": 3, "disagree": 0}, "mean_difference": -0.937, "mean_absolute_difference_as_percent_of_the_mean_size": 19.8, "mean_absolute_difference_in_changes_between_members_as_percent_of_their_mean_size": 19.1}, "LAK against r²SCAN": {"on_each_member's_sign": {"agree": 3, "disagree": 0}, "on_each_pair's_order": {"agree": 2, "disagree": 0, "too_close_to_tell": 1}, "mean_difference": 0.737, "mean_absolute_difference_as_percent_of_the_mean_size": 18.1, "mean_absolute_difference_in_changes_between_members_as_percent_of_their_mean_size": 59.8}, "HSE06 against r²SCAN": {"on_each_member's_sign": {"agree": 3, "disagree": 0}, "on_each_pair's_order": {"agree": 2, "disagree": 1}, "mean_difference": 0.207, "mean_absolute_difference_as_percent_of_the_mean_size": 25.9, "mean_absolute_difference_in_changes_between_members_as_percent_of_their_mean_size": 80.4}, "r²SCAN with spin–orbit coupling against r²SCAN": {"on_each_member's_sign": {"agree": 2, "disagree": 0}, "on_each_pair's_order": {"agree": 1, "disagree": 0}, "mean_difference": 0.495, "mean_absolute_difference_as_percent_of_the_mean_size": 8.7, "mean_absolute_difference_in_changes_between_members_as_percent_of_their_mean_size": 34.2}}}, {"quantity": "the transverse magnetoresistance at 295 K, in 10 T and for a path of 10 nm, in %", "methods_and_checks": ["Plane-wave PAW DFT, on perfect crystals at zero pressure, some of which may really be disordered, or stable only at another pressure or temperature. The main method is r²SCAN. Every method takes the main one's 0 K lattice. The transport is semiclassical, and the scattering isn't calculated: all states are assumed to have equal paths. It's a mean over three axes at right angles, and has no lab check."], "members": [{"member": "KNa2 (P6_3/mmc)", "note": "In r²SCAN the search couldn't confirm that it has no lower, magnetic state. In HSE06 the program warned of a possible lower state, with a gap or unpaired spins, though true metals can get that warning too. None was searched for.", "r²SCAN": 4.8, "PBEsol": 4.8, "LAK": 4.8, "HSE06": 4.7}, {"member": "CsNa2 (P6_3/mmc)", "note": "In r²SCAN the search found a spin-polarised state 1 meV an atom lower, with next to no net moment on any atom. It wasn't taken, so the values are those of the state without spin. r²SCAN tends to overstate metals' magnetism, so the real crystal may have no such state. In HSE06 the program warned of a possible lower state, with a gap or unpaired spins, though true metals can get that warning too. None was searched for.", "r²SCAN": 3.0, "PBEsol": 3.2, "LAK": 2.8, "HSE06": 3.2, "r²SCAN with spin–orbit coupling": 4.9}, {"member": "Na2Ba (P6_3/mmc)", "note": "In r²SCAN the search couldn't confirm that it has no lower, magnetic state. In HSE06 the program warned of a possible lower state, with a gap or unpaired spins, though true metals can get that warning too. None was searched for.", "r²SCAN": 6.0, "PBEsol": 5.5, "LAK": 6.4, "HSE06": 5.6, "r²SCAN with spin–orbit coupling": 6.2}], "agreement": {"margin": 0.01, "all methods": {"on_each_member's_sign": {"agree": 3, "disagree": 0}, "on_each_pair's_order": {"agree": 3, "disagree": 0}}, "PBEsol against r²SCAN": {"on_each_member's_sign": {"agree": 3, "disagree": 0}, "on_each_pair's_order": {"agree": 3, "disagree": 0}, "mean_difference": -0.1, "mean_absolute_difference_as_percent_of_the_mean_size": 5.1, "mean_absolute_difference_in_changes_between_members_as_percent_of_their_mean_size": 23.3}, "LAK against r²SCAN": {"on_each_member's_sign": {"agree": 3, "disagree": 0}, "on_each_pair's_order": {"agree": 3, "disagree": 0}, "mean_difference": 0.0667, "mean_absolute_difference_as_percent_of_the_mean_size": 4.3, "mean_absolute_difference_in_changes_between_members_as_percent_of_their_mean_size": 20.0}, "HSE06 against r²SCAN": {"on_each_member's_sign": {"agree": 3, "disagree": 0}, "on_each_pair's_order": {"agree": 3, "disagree": 0}, "mean_difference": -0.1, "mean_absolute_difference_as_percent_of_the_mean_size": 5.1, "mean_absolute_difference_in_changes_between_members_as_percent_of_their_mean_size": 20.0}, "r²SCAN with spin–orbit coupling against r²SCAN": {"on_each_member's_sign": {"agree": 2, "disagree": 0}, "on_each_pair's_order": {"agree": 1, "disagree": 0}, "mean_difference": 1.05, "mean_absolute_difference_as_percent_of_the_mean_size": 23.3, "mean_absolute_difference_in_changes_between_members_as_percent_of_their_mean_size": 56.7}}}]}